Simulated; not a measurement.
{"formula": "NbIr5", "space_group": "Cmmm", "property": "optical response and colour of a metal", "method": {"name": "r²SCAN", "program": "dft", "known_error": "In our tests on 21 metals, its reflectance near 633 nm missed the measured one by 4 percentage points in the median, but by 19 to 28 in copper, TiN and AuAl₂, and in an earlier test by 38 in VN."}, "notes": ["The spectrum is that of independent particles, without local fields or spin–orbit coupling. The free electrons' damping isn't calculated, but taken as 0.1 eV. The transitions between bands are smeared by 0.1 eV, and their lifetimes, which would smooth peaks and dips, are left out.", "A reflectance is a flat surface's at normal incidence, and the colour is that of its mirror reflection in daylight. They and ε are means over polarisations. The film is free-standing and has that mean ε, and the sunlight is AM1.5G. The sphere is far smaller than the wavelength, and a value for a range is a mean over photon energy.", "The lowest plasmon is taken as the first energy at which ε₁ rises through zero with an ε₂ under 2, or under 5 if that zero is sharp. The strongest peak of energy loss can lie far higher. Over 8 eV ε₁ often grazes zero, so the plasmon can be many eV wide, and another zero could have counted. Its energy hasn't been tested against measurement."], "structure": {"cell": {"a": 3.884, "b": 11.642, "c": 3.89}, "sites": [["Nb", "2a", 0, 0, 0], ["Ir", "2c", 0.5, 0, 0.5], ["Ir", "4i", 0, 0.3377, 0], ["Ir", "4j", 0, 0.1686, 0.5]], "relaxed_in": "r²SCAN", "starting_structure": "a calculated one from the Alexandria database"}, "values": {"unscreened_plasma_energy_of_free_electrons_eV": 5.66, "least_unscreened_plasma_energy_over_polarisations_eV": 4.4, "polarisation_of_plasmon_and_onset": "along c", "lowest_plasmon_eV": 13.78, "interband_onset_eV": null, "reflectance_percent": {"450 nm": 65, "550 nm": 66, "633 nm": 66, "650 nm": 66}, "permittivity_at_633_nm": {"ε1": -4.0, "ε2": 41}, "interband_ε2": {"0.5 eV": 113, "0.75 eV": 89, "1 eV": 69, "1.25 eV": 50, "1.5 eV": 43, "2 eV": 40, "3 eV": 29, "5 eV": 10}, "plasmonic_quality_−ε1/ε2_at_633_nm": 0.1, "colour_CIELAB": {"L*": 85, "a*": 0, "b*": 1, "C*": 1}, "sunlight_absorbed_by_an_opaque_piece_percent": 31, "daylight_through_a_10_nm_film_percent": 10, "width_of_hyperbolic_range_eV": 0.0, "absorption_of_a_small_sphere_in_water_um2_per_um3": {"400 to 700 nm": 7.6, "700 to 1350 nm": 2.9}, "mean_interband_ε2_from_800_to_2500_nm": 69}, "ground_state": {"method": "r²SCAN", "program": "dft", "energy_above_hull_meV_per_atom": 40, "magnetic_order": "none"}, "notes_on_the_results": {"notes": ["The free electrons' plasma energy is 5.66 eV (5.8 along a, 4.4 along b and 6.5 along c). The plasmon is given for light polarised along c, where the crystal conducts best. That polarisation's ε₁ first rises through zero at 9.15 eV, but with an ε₂ of 3.8 that is too damped to count as a plasmon. With such a loss a zero counts only if its width is under a fifth of its energy, and this one's width is 6.52 eV. The lowest zero that is sharp, or has little loss, is the plasmon at 13.78 eV.", "For light polarised along c, the ε₂ of the transitions between bands is already over 1 at 0.3 eV, the lowest energy that is looked at, so no onset is given. A clear window, in which it stays under 1 just above the plasmon, is looked for only where the plasmon lies under 5 eV.", "At 633 nm, depending on the polarisation, it reflects 65% along a, 67% along b and 66% along c, a contrast of 2 points.", "The absorption of a small sphere of it in water has no strong, clear peak between 0.5 and 5 eV, but rises to 41 μm² per μm³ by 5 eV. The sphere's plasmon needs ε₁ near −3.5 and a small ε₂.", "From 1.46 eV to 1.82 eV, ε₁ is negative for one polarisation and positive for another, and that is the widest of several such stretches. But to count as hyperbolic it has to be larger in size than ε₂ in both, and no such range is 0.05 eV wide. Within that stretch it comes nearest at 1.64 eV, where ε is 4.0 + 42i along a, −5.1 + 47i along b and −3.2 + 41i along c."]}, "run_times": {"this_property": ["r²SCAN single point with independent-particle optics (6 atoms, 648 k-points, 324-point k-mesh for the optics, 110 bands, k·p interpolation between the k-points): 50 s on 4 vCPUs (AMD EPYC)."]}}